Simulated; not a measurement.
{"material": "amorphous SmTaO₄ on GaN", "family": "amorphous insulators on GaN and silicon carbide", "design": {"channel": "GaN", "host": "Ta", "guest": "Sm", "share": 0.5, "nitrogen": 0}, "what": "one periodic stack of amorphous SmTaO₄ and GaN(0001), with two interfaces", "formula": "Ga120Sm17Ta17H18N120O77", "method": "Quenched from the melt with the learned potential PET-MAD, and partly relaxed in r²SCAN (our DFT code) with the channel's inner planes held. The barriers use this stack's line-up, HSE06 edges for the channel, and dielectric-dependent PBE0 edges for the vibrating glass. The channel is two mirrored halves, whose backs are capped with hydrogen and face each other across a gap.", "check_against_measurements": {"summary": "Barriers for holes were compared with 18 photoemission values from three groups, mostly of simple oxides on GaN. A change of insulator within one group's values was 0.63 eV off, against 1.03 eV for predicting no change, but among the metal oxides alone it was hardly better than predicting no change. Barriers for electrons failed the same check (1.6 eV off, no better than no change), and oxynitrides, the interface's own dipole and the other properties are unchecked.", "properties": {"barrier for holes": {"bar": "missed, with an error in a change of 0.63 eV, where 0.5 was allowed and predicting no change gives 1.03", "least_change_taken_as_resolved": "0.65 eV"}}, "failed": {"barrier for electrons": "an error in a change of 1.63 eV, against a bar of 0.50 and 1.60 for predicting no change"}}, "caveats": ["The learned potential treated Sm as Y. DFT has Sm with its 4f shell in the core, so the edges leave out any 4f levels.", "The hybrid's gaps of these glasses can miss those of real films by about 2 eV either way. Silica's is 9.9 eV against a measured 8.9 (Afanas'ev and Stesmans, 2000), and MgO's barriers on GaN are 2.3 eV for holes and 0.1 for electrons, against a measured 1.2 and 2.8 (Supardan and colleagues, 2019)."], "caution": "Some of these results are doubtful; see the notes after them.", "against_photoemission": "This very pair wasn't compared. In the check's Ta₂O₅ on GaN, the insulator's conduction edge over the channel's valence edge is 0.78 eV above one group's measured value, and the barrier for holes is 0.44 eV above one group's measured value. This design may miss by another amount.", "quench_ps": 13.8, "barriers_ev": {"electrons": 1.315, "holes": 1.284}, "r2scan_gap_at_one_k_point_ev": 2.215, "largest_force_left_ev_angstrom": 0.099, "structure_from_learned_potential": {"lattice_angstrom": [[9.567, 5.524, 0.0], [-9.567, 5.524, 0.0], [0.0, 0.0, 45.83]], "sites_fractional": [["Ga", 0.9996, 0.5021, 0.612], ["Ga", 0.1634, 0.8331, 0.6122], ["Ga", 0.0024, 0.0037, 0.6127], ["Ga", 0.1645, 0.333, 0.6128], ["Ga", 0.3328, 0.67, 0.6122], ["Ga", 0.329, 0.1676, 0.6066], ["Ga", 0.4997, 0.5014, 0.6146], ["Ga", 0.6655, 0.8353, 0.6131], ["Ga", 0.4965, 0.0052, 0.6104], ["Ga", 0.6667, 0.3384, 0.61], ["Ga", 0.8322, 0.6731, 0.6139], ["Ga", 0.8286, 0.1658, 0.6132], ["N", 0.1655, 0.6683, 0.5978], ["N", 0.3275, 0.9976, 0.597], ["N", 0.1623, 0.1687, 0.5967], ["N", 0.3315, 0.5012, 0.5996], ["N", 0.499, 0.8376, 0.5986], ["N", 0.4989, 0.3365, 0.5971], ["N", 0.6656, 0.6688, 0.5987], ["N", 0.8345, 0.0017, 0.5992], ["N", 0.6658, 0.1701, 0.5975], ["N", 0.8342, 0.5067, 0.5992], ["N", 0.9989, 0.836, 0.5986], ["N", 0.9972, 0.3331, 0.5991], ["Ga", 0.1668, 0.667, 0.5555], ["Ga", 0.3322, 0.9984, 0.5546], ["Ga", 0.1647, 0.1667, 0.5547], ["Ga", 0.3335, 0.4999, 0.5564], ["Ga", 0.5001, 0.8334, 0.5558], ["Ga", 0.5007, 0.3352, 0.5549], ["Ga", 0.6666, 0.6668, 0.5563], ["Ga", 0.8335, 0.0, 0.5562], ["Ga", 0.6672, 0.1671, 0.5552], ["Ga", 0.8341, 0.5019, 0.5559], ["Ga", 0.9997, 0.8336, 0.5559], ["Ga", 0.9997, 0.333, 0.5561], ["N", 0.0, 0.5, 0.5416], ["N", 0.1667, 0.8333, 0.5416], ["N", 0.0, 0.0, 0.5416], ["N", 0.1667, 0.3333, 0.5416], ["N", 0.3333, 0.6667, 0.5416], ["N", 0.3333, 0.1667, 0.5416], ["N", 0.5, 0.5, 0.5416], ["N", 0.6667, 0.8333, 0.5416], ["N", 0.5, 0.0, 0.5416], ["N", 0.6667, 0.3333, 0.5416], ["N", 0.8333, 0.6667, 0.5416], ["N", 0.8333, 0.1667, 0.5416], ["Ga", 0.0, 0.5, 0.4989], ["Ga", 0.1667, 0.8333, 0.4989], ["Ga", 0.0, 0.0, 0.4989], ["Ga", 0.1667, 0.3333, 0.4989], ["Ga", 0.3333, 0.6667, 0.4989], ["Ga", 0.3333, 0.1667, 0.4989], ["Ga", 0.5, 0.5, 0.4989], ["Ga", 0.6667, 0.8333, 0.4989], ["Ga", 0.5, 0.0, 0.4989], ["Ga", 0.6667, 0.3333, 0.4989], ["Ga", 0.8333, 0.6667, 0.4989], ["Ga", 0.8333, 0.1667, 0.4989], ["N", 0.1667, 0.6667, 0.4849], ["N", 0.3333, 1.0, 0.4849], ["N", 0.1667, 0.1667, 0.4849], ["N", 0.3333, 0.5, 0.4849], ["N", 0.5, 0.8333, 0.4849], ["N", 0.5, 0.3333, 0.4849], ["N", 0.6667, 0.6667, 0.4849], ["N", 0.8333, 1.0, 0.4849], ["N", 0.6667, 0.1667, 0.4849], ["N", 0.8333, 0.5, 0.4849], ["N", 0.0, 0.8333, 0.4849], ["N", 1.0, 0.3333, 0.4849], ["Ga", 0.1667, 0.6667, 0.4422], ["Ga", 0.3333, 1.0, 0.4422], ["Ga", 0.1667, 0.1667, 0.4422], ["Ga", 0.3333, 0.5, 0.4422], ["Ga", 0.5, 0.8333, 0.4422], ["Ga", 0.5, 0.3333, 0.4422], ["Ga", 0.6667, 0.6667, 0.4422], ["Ga", 0.8333, 1.0, 0.4422], ["Ga", 0.6667, 0.1667, 0.4422], ["Ga", 0.8333, 0.5, 0.4422], ["Ga", 0.0, 0.8333, 0.4422], ["Ga", 1.0, 0.3333, 0.4422], ["N", 0.0, 0.5, 0.4282], ["N", 0.1667, 0.8333, 0.4282], ["N", 0.0, 0.0, 0.4282], ["N", 0.1667, 0.3333, 0.4282], ["N", 0.3333, 0.6667, 0.4282], ["N", 0.3333, 0.1667, 0.4282], ["N", 0.5, 0.5, 0.4282], ["N", 0.6667, 0.8333, 0.4282], ["N", 0.5, 0.0, 0.4282], ["N", 0.6667, 0.3333, 0.4282], ["N", 0.8333, 0.6667, 0.4282], ["N", 0.8333, 0.1667, 0.4282], ["Ga", 0.0, 0.5, 0.3855], ["Ga", 0.1667, 0.8333, 0.3855], ["Ga", 0.0, 0.0, 0.3855], ["Ga", 0.1667, 0.3333, 0.3855], ["Ga", 0.3333, 0.6667, 0.3855], ["Ga", 0.3333, 0.1667, 0.3855], ["Ga", 0.5, 0.5, 0.3855], ["Ga", 0.6667, 0.8333, 0.3855], ["Ga", 0.5, 0.0, 0.3855], ["Ga", 0.6667, 0.3333, 0.3855], ["Ga", 0.8333, 0.6667, 0.3855], ["Ga", 0.8333, 0.1667, 0.3855], ["N", 0.1667, 0.6667, 0.3716], ["N", 0.3333, 1.0, 0.3716], ["N", 0.1667, 0.1667, 0.3716], ["N", 0.3333, 0.5, 0.3716], ["N", 0.5, 0.8333, 0.3716], ["N", 0.5, 0.3333, 0.3716], ["N", 0.6667, 0.6667, 0.3716], ["N", 0.8333, 1.0, 0.3716], ["N", 0.6667, 0.1667, 0.3716], ["N", 0.8333, 0.5, 0.3716], ["N", 0.0, 0.8333, 0.3716], ["N", 1.0, 0.3333, 0.3716], ["H", 0.3333, 1.0, 0.3493], ["H", 0.1667, 0.1667, 0.3493], ["H", 0.3333, 0.5, 0.3493], ["H", 0.5, 0.8333, 0.3493], ["H", 0.6667, 0.6667, 0.3493], ["H", 0.6667, 0.1667, 0.3493], ["H", 0.8333, 0.5, 0.3493], ["H", 0.0, 0.8333, 0.3493], ["H", 1.0, 0.3333, 0.3493], ["Ga", 0.0018, 0.4968, 0.9988], ["Ga", 0.1685, 0.8366, 0.0016], ["Ga", 0.0005, 0.9987, 0.0001], ["Ga", 0.1639, 0.3312, 0.0018], ["Ga", 0.3337, 0.6727, 0.998], ["Ga", 0.3356, 0.1668, 0.0], ["Ga", 0.5005, 0.5054, 0.0007], ["Ga", 0.668, 0.8339, 0.9974], ["Ga", 0.5001, 0.998, 0.0026], ["Ga", 0.666, 0.3317, 0.0007], ["Ga", 0.8393, 0.6682, 0.0002], ["Ga", 0.828, 0.1655, 0.9981], ["N", 0.1656, 0.6665, 0.0131], ["N", 0.3349, 0.0006, 0.0151], ["N", 0.1659, 0.1641, 0.0143], ["N", 0.3303, 0.5041, 0.0139], ["N", 0.5019, 0.8312, 0.014], ["N", 0.5027, 0.338, 0.0141], ["N", 0.6725, 0.6703, 0.0131], ["N", 0.8335, 0.0013, 0.0125], ["N", 0.6656, 0.1658, 0.0148], ["N", 0.8354, 0.4991, 0.0132], ["N", 0.0017, 0.8347, 0.0149], ["N", 0.9945, 0.3289, 0.0139], ["Ga", 0.1668, 0.6661, 0.0562], ["Ga", 0.3336, 0.0005, 0.0572], ["Ga", 0.1665, 0.1659, 0.0567], ["Ga", 0.333, 0.5011, 0.0564], ["Ga", 0.5004, 0.8322, 0.0564], ["Ga", 0.5005, 0.3341, 0.0565], ["Ga", 0.6678, 0.6678, 0.0561], ["Ga", 0.8331, 0.0003, 0.0557], ["Ga", 0.6673, 0.1668, 0.0569], ["Ga", 0.834, 0.5, 0.0562], ["Ga", 0.0001, 0.8337, 0.057], ["Ga", 0.9985, 0.3324, 0.0564], ["N", 0.0, 0.5, 0.0706], ["N", 0.1667, 0.8333, 0.0706], ["N", 0.0, 0.0, 0.0706], ["N", 0.1667, 0.3333, 0.0706], ["N", 0.3333, 0.6667, 0.0706], ["N", 0.3333, 0.1667, 0.0706], ["N", 0.5, 0.5, 0.0706], ["N", 0.6667, 0.8333, 0.0706], ["N", 0.5, 0.0, 0.0706], ["N", 0.6667, 0.3333, 0.0706], ["N", 0.8333, 0.6667, 0.0706], ["N", 0.8333, 0.1667, 0.0706], ["Ga", 0.0, 0.5, 0.1133], ["Ga", 0.1667, 0.8333, 0.1133], ["Ga", 0.0, 0.0, 0.1133], ["Ga", 0.1667, 0.3333, 0.1133], ["Ga", 0.3333, 0.6667, 0.1133], ["Ga", 0.3333, 0.1667, 0.1133], ["Ga", 0.5, 0.5, 0.1133], ["Ga", 0.6667, 0.8333, 0.1133], ["Ga", 0.5, 0.0, 0.1133], ["Ga", 0.6667, 0.3333, 0.1133], ["Ga", 0.8333, 0.6667, 0.1133], ["Ga", 0.8333, 0.1667, 0.1133], ["N", 0.1667, 0.6667, 0.1273], ["N", 0.3333, 1.0, 0.1273], ["N", 0.1667, 0.1667, 0.1273], ["N", 0.3333, 0.5, 0.1273], ["N", 0.5, 0.8333, 0.1273], ["N", 0.5, 0.3333, 0.1273], ["N", 0.6667, 0.6667, 0.1273], ["N", 0.8333, 1.0, 0.1273], ["N", 0.6667, 0.1667, 0.1273], ["N", 0.8333, 0.5, 0.1273], ["N", 0.0, 0.8333, 0.1273], ["N", 1.0, 0.3333, 0.1273], ["Ga", 0.1667, 0.6667, 0.17], ["Ga", 0.3333, 1.0, 0.17], ["Ga", 0.1667, 0.1667, 0.17], ["Ga", 0.3333, 0.5, 0.17], ["Ga", 0.5, 0.8333, 0.17], ["Ga", 0.5, 0.3333, 0.17], ["Ga", 0.6667, 0.6667, 0.17], ["Ga", 0.8333, 1.0, 0.17], ["Ga", 0.6667, 0.1667, 0.17], ["Ga", 0.8333, 0.5, 0.17], ["Ga", 0.0, 0.8333, 0.17], ["Ga", 1.0, 0.3333, 0.17], ["N", 0.0, 0.5, 0.184], ["N", 0.1667, 0.8333, 0.184], ["N", 0.0, 0.0, 0.184], ["N", 0.1667, 0.3333, 0.184], ["N", 0.3333, 0.6667, 0.184], ["N", 0.3333, 0.1667, 0.184], ["N", 0.5, 0.5, 0.184], ["N", 0.6667, 0.8333, 0.184], ["N", 0.5, 0.0, 0.184], ["N", 0.6667, 0.3333, 0.184], ["N", 0.8333, 0.6667, 0.184], ["N", 0.8333, 0.1667, 0.184], ["Ga", 0.0, 0.5, 0.2267], ["Ga", 0.1667, 0.8333, 0.2267], ["Ga", 0.0, 0.0, 0.2267], ["Ga", 0.1667, 0.3333, 0.2267], ["Ga", 0.3333, 0.6667, 0.2267], ["Ga", 0.3333, 0.1667, 0.2267], ["Ga", 0.5, 0.5, 0.2267], ["Ga", 0.6667, 0.8333, 0.2267], ["Ga", 0.5, 0.0, 0.2267], ["Ga", 0.6667, 0.3333, 0.2267], ["Ga", 0.8333, 0.6667, 0.2267], ["Ga", 0.8333, 0.1667, 0.2267], ["N", 0.1667, 0.6667, 0.2406], ["N", 0.3333, 1.0, 0.2406], ["N", 0.1667, 0.1667, 0.2406], ["N", 0.3333, 0.5, 0.2406], ["N", 0.5, 0.8333, 0.2406], ["N", 0.5, 0.3333, 0.2406], ["N", 0.6667, 0.6667, 0.2406], ["N", 0.8333, 1.0, 0.2406], ["N", 0.6667, 0.1667, 0.2406], ["N", 0.8333, 0.5, 0.2406], ["N", 0.0, 0.8333, 0.2406], ["N", 1.0, 0.3333, 0.2406], ["H", 0.3333, 1.0, 0.2629], ["H", 0.1667, 0.1667, 0.2629], ["H", 0.3333, 0.5, 0.2629], ["H", 0.5, 0.8333, 0.2629], ["H", 0.6667, 0.6667, 0.2629], ["H", 0.6667, 0.1667, 0.2629], ["H", 0.8333, 0.5, 0.2629], ["H", 0.0, 0.8333, 0.2629], ["H", 1.0, 0.3333, 0.2629], ["O", 0.8472, 0.7149, 0.6544], ["Ta", 0.6271, 0.1489, 0.9351], ["O", 0.097, 0.2293, 0.7076], ["Ta", 0.1639, 0.6617, 0.6751], ["O", 0.6156, 0.8579, 0.8252], ["Sm", 0.6409, 0.6713, 0.6819], ["O", 0.5341, 0.6132, 0.8525], ["O", 0.3261, 0.1033, 0.7938], ["O", 0.283, 0.627, 0.8285], ["O", 0.1635, 0.8176, 0.9099], ["O", 0.6552, 0.8401, 0.6527], ["O", 0.7499, 0.23, 0.7762], ["Ta", 0.8867, 0.206, 0.8001], ["O", 0.0236, 0.7032, 0.7023], ["O", 0.8054, 0.1555, 0.6529], ["O", 0.5567, 0.5019, 0.9043], ["Ta", 0.682, 0.6506, 0.8752], ["Ta", 0.3883, 0.6958, 0.7316], ["O", 0.6458, 0.3025, 0.9074], ["O", 0.7824, 0.109, 0.7147], ["O", 0.8708, 0.8724, 0.7022], ["O", 0.2027, 0.5612, 0.7548], ["O", 0.9792, 0.9575, 0.9594], ["O", 0.3089, 0.4384, 0.7852], ["O", 0.8394, 0.3709, 0.7183], ["O", 0.6909, 0.6144, 0.7255], ["O", 0.0029, 0.3996, 0.8114], ["O", 0.6787, 0.4751, 0.8597], ["Sm", 0.8417, 0.4869, 0.9296], ["O", 0.2936, 0.7698, 0.7099], ["O", 0.3415, 0.2451, 0.8956], ["O", 0.1574, 0.3428, 0.8536], ["O", 0.1395, 0.8086, 0.6531], ["O", 0.3418, 0.7236, 0.9577], ["Sm", 0.3591, 0.1323, 0.7419], ["O", 0.0257, 0.2043, 0.9121], ["O", 0.1776, 0.8607, 0.9609], ["O", 0.4197, 0.8114, 0.9027], ["O", 0.5513, 0.788, 0.7086], ["O", 0.154, 0.0078, 0.7018], ["Sm", 0.4674, 0.6387, 0.8093], ["Ta", 0.1909, 0.1755, 0.6779], ["O", 0.6848, 0.8008, 0.898], ["O", 0.363, 0.5118, 0.7232], ["O", 0.7898, 0.0217, 0.7774], ["O", 0.1496, 0.2932, 0.653], ["Ta", 0.336, 0.8675, 0.9317], ["O", 0.441, 0.0507, 0.9158], ["Ta", 0.5311, 0.3253, 0.8788], ["Ta", 0.9958, 0.8399, 0.6812], ["Ta", 0.6762, 0.2263, 0.7381], ["O", 0.6698, 0.6644, 0.7917], ["O", 0.0006, 0.1202, 0.8142], ["Ta", 0.3618, 0.0782, 0.8329], ["O", 0.3464, 0.1796, 0.9614], ["O", 0.8848, 0.588, 0.7684], ["O", 0.4249, 0.9495, 0.8263], ["Sm", 0.6278, 0.9851, 0.6801], ["O", 0.5037, 0.045, 0.751], ["O", 0.6654, 0.8368, 0.9573], ["O", 0.5713, 0.309, 0.7453], ["O", 0.5132, 0.5063, 0.6535], ["Sm", 0.0333, 0.7759, 0.8689], ["O", 0.7551, 0.1296, 0.8295], ["O", 0.1813, 0.994, 0.8493], ["O", 0.7926, 0.1473, 0.9572], ["O", 0.6831, 0.3163, 0.9604], ["O", 0.046, 0.0114, 0.6536], ["Sm", 0.5752, 0.9699, 0.8645], ["O", 0.0145, 0.9508, 0.9037], ["Sm", 0.2287, 0.2398, 0.8062], ["O", 0.1523, 0.3207, 0.9621], ["O", 0.3132, 0.6856, 0.6523], ["Sm", 0.9516, 0.3036, 0.6841], ["Sm", 0.83, 0.996, 0.9283], ["O", 0.3918, 0.2696, 0.8401], ["Ta", 0.0169, 0.8339, 0.9358], ["O", 0.6497, 0.3388, 0.6509], ["Sm", 0.8188, 0.8857, 0.8114], ["Ta", 0.4935, 0.2034, 0.6688], ["Ta", 0.1215, 0.4908, 0.8432], ["Sm", 0.5724, 0.9797, 0.7891], ["O", 0.5596, 0.1456, 0.7005], ["O", 0.2196, 0.2141, 0.7566], ["O", 0.9586, 0.4138, 0.9047], ["Ta", 0.7811, 0.6716, 0.7602], ["O", 0.3233, 0.1653, 0.6472], ["O", 0.0147, 0.506, 0.6523], ["O", 0.0532, 0.599, 0.8591], ["O", 0.5209, 0.1552, 0.8608], ["O", 0.3773, 0.2476, 0.697], ["O", 0.4686, 0.7675, 0.7685], ["Sm", 0.3462, 0.3387, 0.9385], ["Ta", 0.0777, 0.3851, 0.9292], ["O", 0.4988, 0.9993, 0.9617], ["O", 0.1168, 0.5065, 0.7008], ["Sm", 0.92, 0.0473, 0.7369], ["O", 0.8449, 0.7735, 0.8498], ["O", 0.8843, 0.6817, 0.9057], ["Ta", 0.2097, 0.3845, 0.7486], ["O", 0.0101, 0.4777, 0.9585], ["O", 0.4836, 0.5275, 0.9618], ["O", 0.9056, 0.8652, 0.765], ["O", 0.8887, 0.6747, 0.9603], ["Sm", 0.1357, 0.1573, 0.8784], ["O", 0.4871, 0.0408, 0.6504], ["Sm", 0.0131, 0.5547, 0.7382], ["O", 0.6944, 0.0738, 0.9055], ["O", 0.0146, 0.277, 0.7602], ["O", 0.2592, 0.4888, 0.9158], ["Sm", 0.4943, 0.6791, 0.9291]]}, "structure_after_r2scan": {"lattice_angstrom": [[9.567, 5.524, 0.0], [-9.567, 5.524, 0.0], [0.0, 0.0, 45.83]], "sites_fractional": [["Ga", 0.0031, 0.503, 0.6113], ["Ga", 0.165, 0.8325, 0.6115], ["Ga", 0.0032, 0.002, 0.6121], ["Ga", 0.1659, 0.3313, 0.6131], ["Ga", 0.3372, 0.6731, 0.6126], ["Ga", 0.3297, 0.1645, 0.6067], ["Ga", 0.5015, 0.4913, 0.615], ["Ga", 0.6663, 0.8333, 0.6135], ["Ga", 0.4991, 0.0089, 0.611], ["Ga", 0.6748, 0.3382, 0.609], ["Ga", 0.8338, 0.6706, 0.6127], ["Ga", 0.8293, 0.1625, 0.6127], ["N", 0.1695, 0.6685, 0.5975], ["N", 0.3289, 0.9964, 0.5967], ["N", 0.1644, 0.1681, 0.5967], ["N", 0.3357, 0.5011, 0.6009], ["N", 0.502, 0.8404, 0.5988], ["N", 0.5019, 0.3309, 0.5968], ["N", 0.6635, 0.6635, 0.5993], ["N", 0.8351, 0.9983, 0.5988], ["N", 0.6691, 0.1689, 0.5967], ["N", 0.8391, 0.5077, 0.5979], ["N", 0.0001, 0.835, 0.5979], ["N", 0.9992, 0.3323, 0.5992], ["Ga", 0.1674, 0.6671, 0.5554], ["Ga", 0.3327, 0.9984, 0.5546], ["Ga", 0.1651, 0.1667, 0.5547], ["Ga", 0.3341, 0.5001, 0.5569], ["Ga", 0.5005, 0.8343, 0.556], ["Ga", 0.5009, 0.3344, 0.5548], ["Ga", 0.6659, 0.666, 0.5565], ["Ga", 0.8334, 0.9995, 0.5561], ["Ga", 0.6672, 0.1666, 0.5549], ["Ga", 0.8348, 0.5021, 0.5553], ["Ga", 0.9999, 0.8336, 0.5556], ["Ga", 0.9997, 0.3328, 0.5561], ["N", 0.0, 0.5, 0.5416], ["N", 0.1667, 0.8333, 0.5416], ["N", 0.0, 0.0, 0.5416], ["N", 0.1667, 0.3333, 0.5416], ["N", 0.3333, 0.6667, 0.5416], ["N", 0.3333, 0.1667, 0.5416], ["N", 0.5, 0.5, 0.5416], ["N", 0.6667, 0.8333, 0.5416], ["N", 0.5, 0.0, 0.5416], ["N", 0.6667, 0.3333, 0.5416], ["N", 0.8333, 0.6667, 0.5416], ["N", 0.8333, 0.1667, 0.5416], ["Ga", 0.0, 0.5, 0.4989], ["Ga", 0.1667, 0.8333, 0.4989], ["Ga", 0.0, 0.0, 0.4989], ["Ga", 0.1667, 0.3333, 0.4989], ["Ga", 0.3333, 0.6667, 0.4989], ["Ga", 0.3333, 0.1667, 0.4989], ["Ga", 0.5, 0.5, 0.4989], ["Ga", 0.6667, 0.8333, 0.4989], ["Ga", 0.5, 0.0, 0.4989], ["Ga", 0.6667, 0.3333, 0.4989], ["Ga", 0.8333, 0.6667, 0.4989], ["Ga", 0.8333, 0.1667, 0.4989], ["N", 0.1667, 0.6667, 0.4849], ["N", 0.3333, 1.0, 0.4849], ["N", 0.1667, 0.1667, 0.4849], ["N", 0.3333, 0.5, 0.4849], ["N", 0.5, 0.8333, 0.4849], ["N", 0.5, 0.3333, 0.4849], ["N", 0.6667, 0.6667, 0.4849], ["N", 0.8333, 1.0, 0.4849], ["N", 0.6667, 0.1667, 0.4849], ["N", 0.8333, 0.5, 0.4849], ["N", 0.0, 0.8333, 0.4849], ["N", 1.0, 0.3333, 0.4849], ["Ga", 0.1667, 0.6667, 0.4422], ["Ga", 0.3333, 1.0, 0.4422], ["Ga", 0.1667, 0.1667, 0.4422], ["Ga", 0.3333, 0.5, 0.4422], ["Ga", 0.5, 0.8333, 0.4422], ["Ga", 0.5, 0.3333, 0.4422], ["Ga", 0.6667, 0.6667, 0.4422], ["Ga", 0.8333, 1.0, 0.4422], ["Ga", 0.6667, 0.1667, 0.4422], ["Ga", 0.8333, 0.5, 0.4422], ["Ga", 0.0, 0.8333, 0.4422], ["Ga", 1.0, 0.3333, 0.4422], ["N", 0.0, 0.5, 0.4282], ["N", 0.1667, 0.8333, 0.4282], ["N", 0.0, 0.0, 0.4282], ["N", 0.1667, 0.3333, 0.4282], ["N", 0.3333, 0.6667, 0.4282], ["N", 0.3333, 0.1667, 0.4282], ["N", 0.5, 0.5, 0.4282], ["N", 0.6667, 0.8333, 0.4282], ["N", 0.5, 0.0, 0.4282], ["N", 0.6667, 0.3333, 0.4282], ["N", 0.8333, 0.6667, 0.4282], ["N", 0.8333, 0.1667, 0.4282], ["Ga", 0.0, 0.5, 0.3855], ["Ga", 0.1667, 0.8333, 0.3855], ["Ga", 0.0, 0.0, 0.3855], ["Ga", 0.1667, 0.3333, 0.3855], ["Ga", 0.3333, 0.6667, 0.3855], ["Ga", 0.3333, 0.1667, 0.3855], ["Ga", 0.5, 0.5, 0.3855], ["Ga", 0.6667, 0.8333, 0.3855], ["Ga", 0.5, 0.0, 0.3855], ["Ga", 0.6667, 0.3333, 0.3855], ["Ga", 0.8333, 0.6667, 0.3855], ["Ga", 0.8333, 0.1667, 0.3855], ["N", 0.1667, 0.6667, 0.3716], ["N", 0.3333, 1.0, 0.3716], ["N", 0.1667, 0.1667, 0.3716], ["N", 0.3333, 0.5, 0.3716], ["N", 0.5, 0.8333, 0.3716], ["N", 0.5, 0.3333, 0.3716], ["N", 0.6667, 0.6667, 0.3716], ["N", 0.8333, 1.0, 0.3716], ["N", 0.6667, 0.1667, 0.3716], ["N", 0.8333, 0.5, 0.3716], ["N", 0.0, 0.8333, 0.3716], ["N", 1.0, 0.3333, 0.3716], ["H", 0.3333, 1.0, 0.3493], ["H", 0.1667, 0.1667, 0.3493], ["H", 0.3333, 0.5, 0.3493], ["H", 0.5, 0.8333, 0.3493], ["H", 0.6667, 0.6667, 0.3493], ["H", 0.6667, 0.1667, 0.3493], ["H", 0.8333, 0.5, 0.3493], ["H", 0.0, 0.8333, 0.3493], ["H", 1.0, 0.3333, 0.3493], ["Ga", 0.001, 0.4973, 0.999], ["Ga", 0.1679, 0.8362, 0.0022], ["Ga", 0.0012, 0.9988, 0.0003], ["Ga", 0.1611, 0.3303, 0.0013], ["Ga", 0.3327, 0.6711, 0.999], ["Ga", 0.3336, 0.1649, 0.0007], ["Ga", 0.4971, 0.5019, 0.0012], ["Ga", 0.6683, 0.8335, 0.9979], ["Ga", 0.4998, 0.9967, 0.0029], ["Ga", 0.6636, 0.3294, 0.001], ["Ga", 0.8386, 0.6687, 0.0004], ["Ga", 0.8281, 0.166, 0.9982], ["N", 0.1646, 0.6662, 0.0136], ["N", 0.335, 0.9995, 0.0155], ["N", 0.1653, 0.165, 0.0145], ["N", 0.3274, 0.5019, 0.0142], ["N", 0.5022, 0.8305, 0.0143], ["N", 0.5008, 0.3356, 0.0144], ["N", 0.6704, 0.6682, 0.0132], ["N", 0.834, 0.0015, 0.0126], ["N", 0.6653, 0.1648, 0.0149], ["N", 0.8337, 0.4983, 0.0131], ["N", 0.0013, 0.8344, 0.0152], ["N", 0.9936, 0.3295, 0.0141], ["Ga", 0.1665, 0.6661, 0.0563], ["Ga", 0.3336, 0.0004, 0.0574], ["Ga", 0.1663, 0.1663, 0.0567], ["Ga", 0.3321, 0.5006, 0.0565], ["Ga", 0.5005, 0.8322, 0.0566], ["Ga", 0.5002, 0.3338, 0.0567], ["Ga", 0.6675, 0.6675, 0.0561], ["Ga", 0.8332, 0.0005, 0.0557], ["Ga", 0.6673, 0.1667, 0.057], ["Ga", 0.8338, 0.4999, 0.0561], ["Ga", 0.0, 0.8337, 0.0572], ["Ga", 0.9985, 0.3325, 0.0564], ["N", 0.0, 0.5, 0.0706], ["N", 0.1667, 0.8333, 0.0706], ["N", 0.0, 0.0, 0.0706], ["N", 0.1667, 0.3333, 0.0706], ["N", 0.3333, 0.6667, 0.0706], ["N", 0.3333, 0.1667, 0.0706], ["N", 0.5, 0.5, 0.0706], ["N", 0.6667, 0.8333, 0.0706], ["N", 0.5, 0.0, 0.0706], ["N", 0.6667, 0.3333, 0.0706], ["N", 0.8333, 0.6667, 0.0706], ["N", 0.8333, 0.1667, 0.0706], ["Ga", 0.0, 0.5, 0.1133], ["Ga", 0.1667, 0.8333, 0.1133], ["Ga", 0.0, 0.0, 0.1133], ["Ga", 0.1667, 0.3333, 0.1133], ["Ga", 0.3333, 0.6667, 0.1133], ["Ga", 0.3333, 0.1667, 0.1133], ["Ga", 0.5, 0.5, 0.1133], ["Ga", 0.6667, 0.8333, 0.1133], ["Ga", 0.5, 0.0, 0.1133], ["Ga", 0.6667, 0.3333, 0.1133], ["Ga", 0.8333, 0.6667, 0.1133], ["Ga", 0.8333, 0.1667, 0.1133], ["N", 0.1667, 0.6667, 0.1273], ["N", 0.3333, 1.0, 0.1273], ["N", 0.1667, 0.1667, 0.1273], ["N", 0.3333, 0.5, 0.1273], ["N", 0.5, 0.8333, 0.1273], ["N", 0.5, 0.3333, 0.1273], ["N", 0.6667, 0.6667, 0.1273], ["N", 0.8333, 1.0, 0.1273], ["N", 0.6667, 0.1667, 0.1273], ["N", 0.8333, 0.5, 0.1273], ["N", 0.0, 0.8333, 0.1273], ["N", 1.0, 0.3333, 0.1273], ["Ga", 0.1667, 0.6667, 0.17], ["Ga", 0.3333, 1.0, 0.17], ["Ga", 0.1667, 0.1667, 0.17], ["Ga", 0.3333, 0.5, 0.17], ["Ga", 0.5, 0.8333, 0.17], ["Ga", 0.5, 0.3333, 0.17], ["Ga", 0.6667, 0.6667, 0.17], ["Ga", 0.8333, 1.0, 0.17], ["Ga", 0.6667, 0.1667, 0.17], ["Ga", 0.8333, 0.5, 0.17], ["Ga", 0.0, 0.8333, 0.17], ["Ga", 1.0, 0.3333, 0.17], ["N", 0.0, 0.5, 0.184], ["N", 0.1667, 0.8333, 0.184], ["N", 0.0, 0.0, 0.184], ["N", 0.1667, 0.3333, 0.184], ["N", 0.3333, 0.6667, 0.184], ["N", 0.3333, 0.1667, 0.184], ["N", 0.5, 0.5, 0.184], ["N", 0.6667, 0.8333, 0.184], ["N", 0.5, 0.0, 0.184], ["N", 0.6667, 0.3333, 0.184], ["N", 0.8333, 0.6667, 0.184], ["N", 0.8333, 0.1667, 0.184], ["Ga", 0.0, 0.5, 0.2267], ["Ga", 0.1667, 0.8333, 0.2267], ["Ga", 0.0, 0.0, 0.2267], ["Ga", 0.1667, 0.3333, 0.2267], ["Ga", 0.3333, 0.6667, 0.2267], ["Ga", 0.3333, 0.1667, 0.2267], ["Ga", 0.5, 0.5, 0.2267], ["Ga", 0.6667, 0.8333, 0.2267], ["Ga", 0.5, 0.0, 0.2267], ["Ga", 0.6667, 0.3333, 0.2267], ["Ga", 0.8333, 0.6667, 0.2267], ["Ga", 0.8333, 0.1667, 0.2267], ["N", 0.1667, 0.6667, 0.2406], ["N", 0.3333, 1.0, 0.2406], ["N", 0.1667, 0.1667, 0.2406], ["N", 0.3333, 0.5, 0.2406], ["N", 0.5, 0.8333, 0.2406], ["N", 0.5, 0.3333, 0.2406], ["N", 0.6667, 0.6667, 0.2406], ["N", 0.8333, 1.0, 0.2406], ["N", 0.6667, 0.1667, 0.2406], ["N", 0.8333, 0.5, 0.2406], ["N", 0.0, 0.8333, 0.2406], ["N", 1.0, 0.3333, 0.2406], ["H", 0.3333, 1.0, 0.2629], ["H", 0.1667, 0.1667, 0.2629], ["H", 0.3333, 0.5, 0.2629], ["H", 0.5, 0.8333, 0.2629], ["H", 0.6667, 0.6667, 0.2629], ["H", 0.6667, 0.1667, 0.2629], ["H", 0.8333, 0.5, 0.2629], ["H", 0.0, 0.8333, 0.2629], ["H", 1.0, 0.3333, 0.2629], ["O", 0.8454, 0.7059, 0.6529], ["Ta", 0.6205, 0.1433, 0.9351], ["O", 0.1126, 0.2363, 0.7084], ["Ta", 0.1681, 0.666, 0.6746], ["O", 0.6153, 0.8216, 0.8221], ["Sm", 0.6327, 0.6482, 0.6826], ["O", 0.5234, 0.6036, 0.8589], ["O", 0.3412, 0.0654, 0.7898], ["O", 0.2688, 0.6111, 0.8137], ["O", 0.1615, 0.8055, 0.9114], ["O", 0.6486, 0.8261, 0.6527], ["O", 0.7641, 0.2091, 0.776], ["Ta", 0.8937, 0.1821, 0.8019], ["O", 0.0274, 0.7025, 0.7002], ["O", 0.8054, 0.1444, 0.652], ["O", 0.5981, 0.5343, 0.9111], ["Ta", 0.6861, 0.6483, 0.8782], ["Ta", 0.3838, 0.6727, 0.7302], ["O", 0.6338, 0.2895, 0.9064], ["O", 0.7985, 0.1099, 0.7144], ["O", 0.861, 0.8527, 0.7009], ["O", 0.2028, 0.5184, 0.753], ["O", 0.9884, 0.9627, 0.9598], ["O", 0.3445, 0.4046, 0.7789], ["O", 0.8626, 0.3735, 0.7203], ["O", 0.6968, 0.5842, 0.7241], ["O", 0.9793, 0.3736, 0.8147], ["O", 0.6709, 0.4663, 0.8604], ["Sm", 0.8224, 0.4852, 0.9296], ["O", 0.2835, 0.7612, 0.7147], ["O", 0.3558, 0.259, 0.8906], ["O", 0.2057, 0.3628, 0.8453], ["O", 0.143, 0.8138, 0.6521], ["O", 0.3406, 0.7195, 0.9591], ["Sm", 0.3733, 0.1047, 0.7374], ["O", 0.0374, 0.2146, 0.9084], ["O", 0.1789, 0.859, 0.9617], ["O", 0.4178, 0.8064, 0.9037], ["O", 0.5418, 0.771, 0.7067], ["O", 0.1443, 0.0034, 0.7009], ["Sm", 0.4635, 0.5932, 0.8117], ["Ta", 0.1978, 0.1721, 0.677], ["O", 0.6943, 0.82, 0.8939], ["O", 0.3756, 0.4966, 0.7203], ["O", 0.8065, 0.0038, 0.7775], ["O", 0.1498, 0.2892, 0.653], ["Ta", 0.3341, 0.8603, 0.9331], ["O", 0.4318, 0.0452, 0.9173], ["Ta", 0.5299, 0.297, 0.8738], ["Ta", 0.9921, 0.834, 0.679], ["Ta", 0.6978, 0.2203, 0.7385], ["O", 0.6685, 0.6288, 0.7916], ["O", 0.0036, 0.099, 0.8219], ["Ta", 0.3689, 0.05, 0.8299], ["O", 0.3349, 0.1668, 0.9619], ["O", 0.885, 0.5601, 0.7706], ["O", 0.4263, 0.9165, 0.8268], ["Sm", 0.6237, 0.9824, 0.6811], ["O", 0.5372, 0.0258, 0.7429], ["O", 0.6716, 0.8362, 0.9579], ["O", 0.5823, 0.2872, 0.7498], ["O", 0.5146, 0.4532, 0.6539], ["Sm", 0.045, 0.7616, 0.8683], ["O", 0.7519, 0.0934, 0.8291], ["O", 0.1878, 0.9756, 0.8454], ["O", 0.7945, 0.1526, 0.9575], ["O", 0.6679, 0.3075, 0.9607], ["O", 0.0439, 0.0078, 0.6526], ["Sm", 0.5824, 0.9341, 0.8654], ["O", 0.0325, 0.959, 0.9039], ["Sm", 0.2241, 0.2004, 0.8014], ["O", 0.1357, 0.3098, 0.9616], ["O", 0.3255, 0.7033, 0.6525], ["Sm", 0.9598, 0.3019, 0.6831], ["Sm", 0.8398, 0.0042, 0.9281], ["O", 0.4036, 0.2447, 0.835], ["Ta", 0.0223, 0.8365, 0.936], ["O", 0.6863, 0.3489, 0.6494], ["Sm", 0.8249, 0.8568, 0.8114], ["Ta", 0.5151, 0.2373, 0.6667], ["Ta", 0.1366, 0.4866, 0.8376], ["Sm", 0.5761, 0.953, 0.7875], ["O", 0.58, 0.1818, 0.6988], ["O", 0.2125, 0.1666, 0.7525], ["O", 0.9439, 0.4071, 0.9053], ["Ta", 0.778, 0.6367, 0.76], ["O", 0.3263, 0.1653, 0.6471], ["O", 0.0247, 0.5148, 0.6514], ["O", 0.1, 0.5988, 0.861], ["O", 0.5268, 0.1321, 0.8585], ["O", 0.3783, 0.2466, 0.6969], ["O", 0.4673, 0.7364, 0.7662], ["Sm", 0.3324, 0.3233, 0.937], ["Ta", 0.0712, 0.3884, 0.929], ["O", 0.4992, 0.9925, 0.9622], ["O", 0.1386, 0.5137, 0.6984], ["Sm", 0.9403, 0.0312, 0.7367], ["O", 0.8472, 0.7493, 0.8506], ["O", 0.8883, 0.691, 0.9056], ["Ta", 0.2277, 0.3581, 0.7456], ["O", 0.0064, 0.48, 0.9588], ["O", 0.4693, 0.5111, 0.9626], ["O", 0.9063, 0.8297, 0.7637], ["O", 0.8876, 0.681, 0.9607], ["Sm", 0.134, 0.1543, 0.873], ["O", 0.4964, 0.0628, 0.6499], ["Sm", 0.0376, 0.5669, 0.7389], ["O", 0.6907, 0.0713, 0.9061], ["O", 0.0478, 0.2484, 0.7688], ["O", 0.252, 0.4947, 0.9164], ["Sm", 0.4983, 0.6756, 0.9296]]}, "definitions": "The barrier for holes is the channel's valence edge less the insulator's, and that for electrons is the insulator's conduction edge less the channel's. By our own rule, the glass's valence edge passes over one filled level for every 20 anions, which in oxides usually puts it 0.2 to 0.7 eV under the highest, and with nitrogen can put it further. Its conduction edge passes over up to as many empty levels that are spread over fewer than ten atoms.", "notes_on_the_results": {"known_limit": "Against 12 measured cases on GaN and SiC, ten of this method's conduction edges were within about 0.8 eV, as often high as low. MgO's was about 3 eV too low, and that of an oxide of Al and Ti 1.5 eV too high. So a change in the barrier for electrons between insulators was no better than predicting none. Where our DFT code holds a lanthanide's 4f shell in the core, it uses pslibrary's PAW files with an added f projector. That projector was set by agreement with VASP, so a repeat in VASP isn't wholly independent. "}, "run_times": ["r²SCAN and HSE06 on the channel's crystal in our DFT code (4 atoms): 11 s on 16 vCPUs (Intel Xeon).", "melt, quench and vibrations of the glass with PET-MAD, 6 runs (96 atoms): 1,898 to 2,671 s each on 4 vCPUs (AMD EPYC, Intel Xeon).", "r²SCAN relaxation of the glass in our DFT code, 6 runs (96 atoms): 141 to 667 s each on 16 vCPUs (AMD EPYC, Intel Xeon).", "levels of the glass in our DFT code, once with HSE06 and twice with dielectric-dependent PBE0, 6 runs (96 atoms): 195 to 432 s each on 16 vCPUs (AMD EPYC, Intel Xeon).", "melt and quench of the insulator on the channel with PET-MAD, 10 runs (279 atoms): 646 to 1,479 s each on 16 vCPUs (AMD EPYC, Intel Xeon).", "r²SCAN relaxation of the stack in our DFT code, 10 runs (369 atoms): 610 to 1,834 s each on 16 vCPUs (AMD EPYC, Intel Xeon)."]}